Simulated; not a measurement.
{"formula": "Tl2FeIrO6", "space_group": "R-3", "property": "altermagnetism and spin splitting", "method": {"name": "r²SCAN+U (U = 2.5 eV on Fe)", "program": "dft", "known_error": "Its classing of a given order agreed with a second analysis for all 137 antiferromagnets in our tests, so it is as sure as the calculated order and structure."}, "notes": ["In the calculated order, spins are opposed in all of the Fe–Fe pairs at 5.44 Å and in none at 5.56 Å. The real crystal's pattern can be another.", "The values leave out spin–orbit coupling.", "The remaining notes are on the crystal's structure and ground state.", "r²SCAN+U can choose the wrong magnetic order, or give one to a crystal that really has none."], "caution": "The crystal's structure or ground state is in some doubt; see the notes after the results.", "values": {"is_altermagnet": false, "largest_spin_moment_within_a_sphere_μB": 3.96}, "structure": {"cell": {"a": 5.564, "c": 13.173}, "sites": [["Tl", "6c", 0, 0, 0.2443], ["Fe", "3a", 0, 0, 0], ["Ir", "3b", 0, 0, 0.5], ["O", "18f", 0.0018, 0.3979, 0.2489]], "relaxed_in": "r²SCAN+U (U = 2.5 eV on Fe)", "starting_structure": "a calculated one from the Alexandria database"}, "ground_state": {"method": "r²SCAN+U", "program": "dft", "energy_above_hull_meV_per_atom": 120, "magnetic_order": "antiferromagnetic"}, "notes_on_the_results": {"notes": ["It isn't an altermagnet, since a translation takes one spin's atoms to the other's, which makes the two spins' bands the same at every k-point. None of the orders that were searched is one.", "The remaining notes are on the crystal's structure and ground state.", "The crystal comes out as a metal with its U, which suits insulators: a U favours moments, and an order of charges or orbitals that would open a gap can be missed.", "Spin–orbit coupling takes the ground state's density of states at the Fermi level from 0.18 to 0.22 per eV per atom."]}}